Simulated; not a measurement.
{"formula": "La3ScIn12", "space_group": "P4/mmm", "property": "Bader charges", "method": {"name": "r²SCAN, with Bader's analysis of the density", "program": "our DFT code", "known_error": "In our tests on over 100 crystals, our DFT code's and VASP's mean charges of an element differed by 0.01 e in the median, and by about 0.3 e at most, in perchlorates, where our DFT code's match a calculation with all the electrons."}, "notes": ["Sites are numbered by element in the order of the structure's list, and are given only where an element's atoms differ by 0.05 e or more.", "A Bader charge is not an oxidation state: in a salt it's usually smaller, and in an alloy it also counts how the atoms share the space.", "Our own script averages the atoms' charges, and gives any maximum of the density on a bond between two like atoms of a non-metal or metalloid to those atoms.", "Electrons between the atoms, as in an electride, count as an atom's unless the density has a maximum there."], "values": {"mean_charges_e": {"La": 1.22, "Sc": 1.38, "In": -0.42}, "charges_of_unlike_sites_e": {"In1": -0.4, "In2": -0.39, "In3": -0.41, "In4": -0.4, "In5": -0.46}, "mean_basin_volumes_Å3": {"La": 23.7, "Sc": 13.8, "In": 27.6}}, "structure": {"cell": {"a": 4.717, "c": 18.721}, "sites": [["La", "1a", 0, 0, 0], ["La", "2g", 0, 0, 0.2589], ["Sc", "1b", 0, 0, 0.5], ["In", "1c", 0.5, 0.5, 0], ["In", "1d", 0.5, 0.5, 0.5], ["In", "2h", 0.5, 0.5, 0.253], ["In", "4i", 0, 0.5, 0.1291], ["In", "4i", 0, 0.5, 0.3864]], "relaxed_in": "r²SCAN", "starting_structure": "a calculated one from the Alexandria database"}, "ground_state": {"method": "r²SCAN", "program": "our DFT code", "energy_above_hull_meV_per_atom": 11, "magnetic_order": "none"}, "run_times": {"this_property": ["Our DFT code, r²SCAN single point with Bader charges (16 atoms, 512 k-points): 33 s on 16 vCPUs (AMD EPYC)."]}}